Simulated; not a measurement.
{"formula": "Ce3Al", "space_group": "P6_3/mmc", "property": "altermagnetism and spin splitting", "method": {"name": "r²SCAN", "program": "dft", "known_error": "Its classing of a given order agreed with a second analysis for all 137 antiferromagnets in our tests, so it is as sure as the calculated order and structure."}, "notes": ["The remaining notes are on the crystal's structure and ground state.", "A real form can lie above another if it is made at high pressure or temperature. DFT can also misrank two forms, as r²SCAN puts rutile above anatase, and hcp Co above bcc.", "r²SCAN leaves the 4f electron of trivalent Ce at the Fermi level, which can make an insulator a metal. A partly filled 4f shell has several states in r²SCAN, and a calculation can end in one that is up to 0.1 eV per atom above the lowest.", "r²SCAN can give a metal moments that are too large, or that the real one lacks, and can choose the wrong order."], "caution": "The crystal's structure or ground state is in some doubt; see the notes after the results.", "structure": {"cell": {"a": 6.764, "c": 5.336}, "sites": [["Ce", "6h", 0.8164, 0.6328, 0.25], ["Al", "2c", "1/3", "2/3", 0.25]], "relaxed_in": "r²SCAN", "starting_structure": "a measured one from the Crystallography Open Database"}, "values": {"is_altermagnet": false, "largest_spin_moment_within_a_sphere_μB": 0.78, "best_other_order_less_best_altermagnet_meV_per_magnetic_atom": -27}, "ground_state": {"method": "r²SCAN", "program": "dft", "energy_above_hull_meV_per_atom": 17, "magnetic_order": "antiferromagnetic", "kind_of_order_is_decided_in_this_method": false}, "notes_on_the_results": {"notes": ["In the calculated order, spins are parallel out to 3.04 Å, and opposed in half of the Ce–Ce pairs at 3.43 Å and in none at 3.73 Å. The real crystal's pattern can be another.", "It isn't an altermagnet, since a translation takes one spin's atoms to the other's, which makes the two spins' bands the same at every k-point. Of the orders that were searched, the best altermagnet lies 27 meV per Ce higher. That compares the best order of each sort on the structure and k-points of the search's rougher runs, and so leaves out what each gains by relaxing.", "The remaining notes are on the crystal's structure and ground state.", "Its volume ends 10% smaller than in the measured structure from which it began, which is beyond the usual error.", "The crystal lies 17 meV per atom above another structure of this formula, one from the Materials Project in space group Pm-3m.", "The magnetic order is undecided, since the lowest states are too close to rank with confidence."]}}